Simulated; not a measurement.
{"formula": "Ca2Ga2Se2S3", "space_group": "P-3m1", "property": "effective masses", "method": {"name": "r²SCAN+rVV10 without spin–orbit coupling or phonons, as the bare bands' conductivity masses, averaged over each edge's carriers at 300 K", "program": "The DFT code and BoltzTraP2 26.3.1", "known_error": "In our tests against HSE06 with spin–orbit coupling, r²SCAN's mean masses were 8% off for the electrons of 12 semiconductors and 13% off for the holes of nine, which were mostly too light."}, "notes": ["A carrier's mass is the harmonic mean over directions.", "The distance to the next band is the least at one k-point, among the states within 0.1 eV of the edge.", "Spin–orbit coupling splits a degenerate valence top, and can make the holes' density-of-states mass lighter.", "Values are capped at 50 mₑ. A heavier mass is only rough, and the interpolation's noise can make it far too light.", "The remaining notes are on the crystal's structure and ground state.", "The gap in r²SCAN+rVV10 is typically 20 to 30% too narrow, by our tests."], "values": {"electron_mass_mₑ": 0.19, "electron_masses_by_direction_mₑ": {"in the ab plane": 0.14, "along c": 0.6}, "electron_density_of_states_mass_mₑ": 0.21, "effective_density_of_conduction_states_at_300_K_per_cm3": 2.5e+18, "conduction_bottom_at": "Γ", "distance_to_the_next_conduction_band_eV": 0.47, "hole_mass_mₑ": 1.4, "hole_masses_by_direction_mₑ": {"in the ab plane": 0.94, "along c": "over 50"}, "hole_density_of_states_mass_mₑ": 2.6, "effective_density_of_valence_states_at_300_K_per_cm3": 1.1e+20, "valence_top_at": "Γ", "distance_to_the_next_valence_band_eV": 0.0}, "structure": {"cell": {"a": 3.933, "c": 16.138}, "sites": [["Ca", "2d", "1/3", "2/3", 0.1033], ["Ga", "2d", "1/3", "2/3", 0.6662], ["Se", "2d", "1/3", "2/3", 0.3991], ["S", "1a", 0, 0, 0], ["S", "2d", "1/3", "2/3", 0.8012]], "relaxed_in": "r²SCAN+rVV10", "starting_structure": "a calculated one, made by putting other elements into a structure from the Materials Project or the Crystallography Open Database and relaxing it with the learned potential PET-OMat"}, "ground_state": {"method": "r²SCAN+rVV10", "program": "dft", "energy_above_hull_meV_per_atom": 35, "magnetic_order": "none"}, "notes_on_the_results": {"notes": ["Holes, whose edge lies at Γ: 0.94 mₑ in the ab plane and 79 along c, with a harmonic mean of 1.40. Their density-of-states mass, with all bands and valleys, is 2.65 mₑ. Two bands meet at the edge."]}, "run_times": {"this_property": ["r²SCAN+rVV10 single point with band energies, 4 runs (9 atoms, 72 k-points): from 12 s (bands at 38 k-points) to 15 s (bands at 46 k-points) on 4 vCPUs (AMD EPYC), summing to 56 s.", "r²SCAN+rVV10 single point with band energies, 2 runs (9 atoms, 72 k-points, bands at 320 k-points): 10 s each on 16 vCPUs (AMD EPYC).", "BoltzTraP2, band interpolation and Boltzmann transport (9 atoms, 5 bands, 167 irreducible k-points): 19 s on 4 vCPUs (Intel Xeon).", "Together these used 10 vCPU-minutes."]}}